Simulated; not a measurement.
{"formula": "ZrNi3Si2", "space_group": "P6/mmm", "property": "plasma frequency and Fermi velocity", "method": {"name": "r²SCAN", "program": "The DFT code and BoltzTraP2 26.3.1", "known_error": "In our tests on 28 metals, its plasma frequencies missed the measured ones by 13% in the median and were mostly too high, most of all in the magnets Fe and FeSn, at 1.7 and 2.6 times the measured."}, "notes": ["BoltzTraP2 interpolated the bands from 210 irreducible k-points. The sums over the Fermi surface are at 300 K, without spin–orbit coupling. The plasma frequency is Drude's, unscreened. All electrons are taken to have one mean free path λ, which isn't calculated. Correlations that make electrons heavier are left out.", "These are the figures of the magnetic order that is given, and can change much with that order.", "The remaining notes are on the crystal's structure and ground state.", "r²SCAN can give a metal moments that are too large, or that the real one lacks, and can choose the wrong order."], "caution": "The crystal's structure or ground state is in some doubt; see the notes after the results.", "values": {"plasma_frequency_eV": 3.97, "rms_fermi_velocity_1e5_m_per_s": 4.86, "resistivity_times_mean_free_path_1e-16_ohm_m2": 16.1, "lowest_plasma_frequency_eV": 2.89, "highest_plasma_frequency_eV": 5.54, "resistivity_times_mean_free_path_along_best_axis_1e-16_ohm_m2": 8.55, "resistivity_times_mean_free_path_along_worst_axis_1e-16_ohm_m2": 28.8, "spin_polarisation_of_current_percent": -14}, "structure": {"cell": {"a": 4.969, "c": 3.617}, "sites": [["Zr", "1a", 0, 0, 0], ["Ni", "3g", 0.5, 0, 0.5], ["Si", "2c", "1/3", "2/3", 0]], "relaxed_in": "r²SCAN", "starting_structure": "a calculated one from the Alexandria database"}, "ground_state": {"method": "r²SCAN", "program": "dft", "energy_above_hull_meV_per_atom": 76, "magnetic_order": "ferromagnetic"}, "notes_on_the_results": {"notes": ["The plasma frequency is 2.89 eV in the ab plane and 5.54 along c, with a root mean square of 3.97.", "The resistivity times λ is 28.8 × 10⁻¹⁶ Ω m² in the ab plane and 8.55 along c, with a harmonic mean of 16.1.", "The mean plasma frequency is 2.61 eV for the majority spin and 2.99 eV for the minority spin, which add in squares. In these sums the two spins have 0.18 and 0.15 states per eV and atom, with root-mean-square velocities of 4.38 and 5.36 × 10⁵ m/s. With one relaxation time, the current's spin polarisation is 14%, in favour of the minority spin.", "The remaining notes are on the crystal's structure and ground state.", "The crystal lies 76 meV per atom above another structure of this formula, one from Alexandria in space group C2/m."]}, "run_times": {"this_property": ["r²SCAN single point with band energies (6 atoms, 1,400 k-points, bands at 98 k-points, spin-polarised): 34 s on 4 vCPUs (Intel Xeon).", "r²SCAN single point with band energies, 2 runs (6 atoms, 1,400 k-points, spin-polarised): 10 s (bands at 210 k-points) and 15 s (bands at 320 k-points) on 16 vCPUs (Intel Xeon).", "BoltzTraP2, band interpolation and Boltzmann transport, 2 runs (6 atoms): 10 s (8 bands, 210 irreducible k-points) and 12 s (9 bands, 98 irreducible k-points) on 4 vCPUs (AMD EPYC).", "Together these used 10 vCPU-minutes."]}}